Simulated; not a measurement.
{"formula": "ZnFeSi2O6", "space_group": "C2/c", "property": "band gap", "method": {"name": "HSE06, without phonons or spin–orbit coupling", "program": "dft", "known_error": "In our tests on 44 magnetic insulators of 3d metals, HSE06 missed the measured gap, mostly an edge of absorption, by 0.7 eV on average, and was usually too wide."}, "notes": ["Whether the gap is direct is judged in the zone of the magnetic cell, which is twice as large as the crystal's primitive cell and folds its bands.", "Excitations within a partly filled d shell can absorb light far below this gap.", "The remaining notes are on the crystal's structure and ground state.", "r²SCAN+U can choose the wrong magnetic order, or give one to a crystal that really has none."], "values": {"band_gap_eV": 3.18, "gap_type": "indirect, but nearly direct", "least_direct_gap_eV": 3.2, "sizes_of_the_largest_moments_within_atomic_spheres_μB": {"Fe": 3.44}}, "structure": {"cell": {"a": 9.813, "b": 9.372, "c": 5.294, "beta": 111.43}, "sites": [["Zn", "4e", 0, 0.236, 0.25], ["Fe", "4e", 0, 0.8976, 0.25], ["Si", "8f", 0.196, 0.416, 0.7282], ["O", "8f", 0.1196, 0.2644, 0.6213], ["O", "8f", 0.1249, 0.0876, 0.1497], ["O", "8f", 0.1453, 0.4734, 0.9716]], "relaxed_in": "r²SCAN+U (U = 2.5 eV on Fe)", "starting_structure": "a calculated one from the Materials Project"}, "ground_state": {"method": "r²SCAN+U", "program": "dft", "energy_above_hull_meV_per_atom": 13, "band_gap_eV": 2.58, "magnetic_order": "antiferromagnetic"}, "run_times": {"this_property": ["HSE06 single point with band energies (40 atoms, 20 k-points, bands at 6 k-points, spin-polarised): 2.1 min on 16 vCPUs (AMD EPYC)."]}}